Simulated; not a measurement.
{"series": "The ions of HfClₙ(OEt), in the gas", "what_changes": "the number of Cl ligands, n", "about": "These values are gathered from the members' own records, and the series may have further members that aren't given here. A pair of members is compared in the methods that have both. The methods disagree on it if two put it in opposite orders, each by more than any stated margin, and it's otherwise too close to tell if one is within that margin. Signs are counted likewise. A percentage is null where the mean size is within the margin. Agreement between methods doesn't show that they're right.", "quantities": [{"quantity": "the vertical ionisation energy, in eV", "methods_and_checks": ["Single points in PySCF, in a triple-zeta basis with diffuse functions (quadruple zeta for CCSD(T)), on ωB97X-D3(BJ) structures, with a shared spin–orbit shift and, unless the value is vertical, zero-point energy. A member may never have been made. The check that follows covers only the members that are marked as within it. On 24 measured vertical ionisation energies of transition metals' compounds (d⁰ and d¹⁰ halides and oxides, metallocenes and two carbonyls), ωB97M-V is off by a mean of 0.22 eV (2.3%), which passes the limit of 5% that was set beforehand, as do its trends."], "members": [{"member": "Hf(OEt)", "note": "In ωB97M-V, Hf(OEt)⁺ at the neutral's structure is a mixture of spins (⟨S²⟩ is 0.17, against 0.00 for a pure singlet), and no energy is corrected for that.", "ωB97M-V": 6.2, "PBE0-D3(BJ)": 6.2, "r²SCAN-D4": 6.15, "B2GP-PLYP-D3(BJ)": 6.17, "CCSD(T)": 6.22}, {"member": "HfCl(OEt)", "ωB97M-V": 7.41, "PBE0-D3(BJ)": 7.13, "r²SCAN-D4": 7.2, "B2GP-PLYP-D3(BJ)": 7.22, "CCSD(T)": 7.39}, {"member": "HfCl2(OEt)", "ωB97M-V": 7.31, "PBE0-D3(BJ)": 7.34, "r²SCAN-D4": 7.39, "B2GP-PLYP-D3(BJ)": 7.27, "CCSD(T)": 7.29}, {"member": "HfCl3(OEt)", "ωB97M-V": 11.13, "PBE0-D3(BJ)": 10.66, "r²SCAN-D4": 10.29, "B2GP-PLYP-D3(BJ)": 11.28, "CCSD(T)": 11.32}], "agreement": {"margin": 0.05, "all methods": {"on_each_member's_sign": {"agree": 4, "disagree": 0}, "on_each_pair's_order": {"agree": 5, "disagree": 1}}, "PBE0-D3(BJ) against ωB97M-V": {"on_each_member's_sign": {"agree": 4, "disagree": 0}, "on_each_pair's_order": {"agree": 5, "disagree": 1}, "mean_difference": -0.18, "mean_absolute_difference_as_percent_of_the_mean_size": 2.4, "mean_absolute_difference_in_changes_between_members_as_percent_of_their_mean_size": 12.0}, "r²SCAN-D4 against ωB97M-V": {"on_each_member's_sign": {"agree": 4, "disagree": 0}, "on_each_pair's_order": {"agree": 5, "disagree": 1}, "mean_difference": -0.255, "mean_absolute_difference_as_percent_of_the_mean_size": 3.7, "mean_absolute_difference_in_changes_between_members_as_percent_of_their_mean_size": 19.6}, "B2GP-PLYP-D3(BJ) against ωB97M-V": {"on_each_member's_sign": {"agree": 4, "disagree": 0}, "on_each_pair's_order": {"agree": 5, "disagree": 0, "too_close_to_tell": 1}, "mean_difference": -0.0275, "mean_absolute_difference_as_percent_of_the_mean_size": 1.3, "mean_absolute_difference_in_changes_between_members_as_percent_of_their_mean_size": 6.9}, "CCSD(T) against ωB97M-V": {"on_each_member's_sign": {"agree": 4, "disagree": 0}, "on_each_pair's_order": {"agree": 6, "disagree": 0}, "mean_difference": 0.0425, "mean_absolute_difference_as_percent_of_the_mean_size": 0.8, "mean_absolute_difference_in_changes_between_members_as_percent_of_their_mean_size": 4.5}}}, {"quantity": "the adiabatic ionisation energy, in eV", "methods_and_checks": ["Single points in PySCF, in a triple-zeta basis with diffuse functions (quadruple zeta for CCSD(T)), on ωB97X-D3(BJ) structures, with a shared spin–orbit shift and, unless the value is vertical, zero-point energy. A member may never have been made. Each ion has the lowest form that any start reached. Other isomers weren't searched for, and may lie lower. The check that follows covers only the members that are marked as within it. On 23 measured adiabatic ionisation energies of transition metals' compounds (small oxides, carbonyls, Cp compounds and three monofluorides), ωB97M-V is off by a mean of 0.22 eV (2.9%), which passes the limit of 5% that was set beforehand, as do its trends."], "members": [{"member": "Hf(OEt)", "note": "In the reference determinant of CCSD(T), Hf(OEt)⁺ is a mixture of spins (⟨S²⟩ is 0.42, against 0.00 for a pure singlet), which makes CCSD(T) less sure.", "ωB97M-V": 6.02, "PBE0-D3(BJ)": 6.04, "r²SCAN-D4": 6.01, "B2GP-PLYP-D3(BJ)": 5.93, "CCSD(T)": 6.05}, {"member": "HfCl(OEt)", "ωB97M-V": 6.89, "PBE0-D3(BJ)": 6.54, "r²SCAN-D4": 6.51, "B2GP-PLYP-D3(BJ)": 6.73, "CCSD(T)": 6.93}, {"member": "HfCl2(OEt)", "ωB97M-V": 7.03, "PBE0-D3(BJ)": 7.02, "r²SCAN-D4": 7.04, "B2GP-PLYP-D3(BJ)": 7.0, "CCSD(T)": 7.05}, {"member": "HfCl3(OEt)", "ωB97M-V": 10.33, "PBE0-D3(BJ)": 10.13, "r²SCAN-D4": 10.01, "B2GP-PLYP-D3(BJ)": 10.48, "CCSD(T)": 10.56}], "agreement": {"margin": 0.05, "all methods": {"on_each_member's_sign": {"agree": 4, "disagree": 0}, "on_each_pair's_order": {"agree": 6, "disagree": 0}}, "PBE0-D3(BJ) against ωB97M-V": {"on_each_member's_sign": {"agree": 4, "disagree": 0}, "on_each_pair's_order": {"agree": 6, "disagree": 0}, "mean_difference": -0.135, "mean_absolute_difference_as_percent_of_the_mean_size": 1.9, "mean_absolute_difference_in_changes_between_members_as_percent_of_their_mean_size": 9.9}, "r²SCAN-D4 against ωB97M-V": {"on_each_member's_sign": {"agree": 4, "disagree": 0}, "on_each_pair's_order": {"agree": 6, "disagree": 0}, "mean_difference": -0.175, "mean_absolute_difference_as_percent_of_the_mean_size": 2.4, "mean_absolute_difference_in_changes_between_members_as_percent_of_their_mean_size": 11.3}, "B2GP-PLYP-D3(BJ) against ωB97M-V": {"on_each_member's_sign": {"agree": 4, "disagree": 0}, "on_each_pair's_order": {"agree": 6, "disagree": 0}, "mean_difference": -0.0325, "mean_absolute_difference_as_percent_of_the_mean_size": 1.4, "mean_absolute_difference_in_changes_between_members_as_percent_of_their_mean_size": 7.6}, "CCSD(T) against ωB97M-V": {"on_each_member's_sign": {"agree": 4, "disagree": 0}, "on_each_pair's_order": {"agree": 6, "disagree": 0}, "mean_difference": 0.08, "mean_absolute_difference_as_percent_of_the_mean_size": 1.1, "mean_absolute_difference_in_changes_between_members_as_percent_of_their_mean_size": 4.9}}}, {"quantity": "the adiabatic electron affinity, in eV", "methods_and_checks": ["Single points in PySCF, in a triple-zeta basis with diffuse functions (quadruple zeta for CCSD(T)), on ωB97X-D3(BJ) structures, with a shared spin–orbit shift and, unless the value is vertical, zero-point energy. A member may never have been made. Each ion has the lowest form that any start reached. Other isomers weren't searched for, and may lie lower. The check that follows covers only the members that are marked as within it. On 36 measured adiabatic electron affinities of transition metals' compounds (mostly oxides and carbonyls, with only two halides), ωB97M-V is off by a mean of 0.20 eV (9.8%), which passes the limit of 12% that was set beforehand, as do its trends."], "members": [{"member": "Hf(OEt)", "note": "The lowest form found of Hf(OEt)⁻ doesn't hold its electron in ωB97M-V."}, {"member": "HfCl(OEt)", "ωB97M-V": 0.66, "PBE0-D3(BJ)": 0.8, "r²SCAN-D4": 0.77, "B2GP-PLYP-D3(BJ)": 0.68, "CCSD(T)": 0.68}, {"member": "HfCl2(OEt)", "ωB97M-V": 0.94, "PBE0-D3(BJ)": 0.83, "r²SCAN-D4": 0.74, "B2GP-PLYP-D3(BJ)": 0.94, "CCSD(T)": 1.07}, {"member": "HfCl3(OEt)", "ωB97M-V": 0.62, "PBE0-D3(BJ)": 0.59, "r²SCAN-D4": 0.61, "B2GP-PLYP-D3(BJ)": 0.52, "CCSD(T)": 0.6}], "agreement": {"margin": 0.05, "all methods": {"on_each_member's_sign": {"agree": 3, "disagree": 0}, "on_each_pair's_order": {"agree": 1, "disagree": 0, "too_close_to_tell": 2}}, "PBE0-D3(BJ) against ωB97M-V": {"on_each_member's_sign": {"agree": 3, "disagree": 0}, "on_each_pair's_order": {"agree": 1, "disagree": 0, "too_close_to_tell": 2}, "mean_difference": 0.0, "mean_absolute_difference_as_percent_of_the_mean_size": 12.6, "mean_absolute_difference_in_changes_between_members_as_percent_of_their_mean_size": 78.1}, "r²SCAN-D4 against ωB97M-V": {"on_each_member's_sign": {"agree": 3, "disagree": 0}, "on_each_pair's_order": {"agree": 1, "disagree": 0, "too_close_to_tell": 2}, "mean_difference": -0.0333, "mean_absolute_difference_as_percent_of_the_mean_size": 14.4, "mean_absolute_difference_in_changes_between_members_as_percent_of_their_mean_size": 96.9}, "B2GP-PLYP-D3(BJ) against ωB97M-V": {"on_each_member's_sign": {"agree": 3, "disagree": 0}, "on_each_pair's_order": {"agree": 2, "disagree": 0, "too_close_to_tell": 1}, "mean_difference": -0.0267, "mean_absolute_difference_as_percent_of_the_mean_size": 5.4, "mean_absolute_difference_in_changes_between_members_as_percent_of_their_mean_size": 37.5}, "CCSD(T) against ωB97M-V": {"on_each_member's_sign": {"agree": 3, "disagree": 0}, "on_each_pair's_order": {"agree": 2, "disagree": 0, "too_close_to_tell": 1}, "mean_difference": 0.0433, "mean_absolute_difference_as_percent_of_the_mean_size": 7.7, "mean_absolute_difference_in_changes_between_members_as_percent_of_their_mean_size": 46.9}}}, {"quantity": "the peak of the total cross section for ionisation by electrons, in Å²", "methods_and_checks": ["The binary-encounter-Bethe (BEB) model, on PySCF's Hartree–Fock orbitals with its threshold moved to DFT's ionisation energy, or on G₀W₀'s levels from ωB97X-D3(BJ). Both have core potentials beyond Ne. On 1 measured peak cross section of a transition metal's compound, BEB on Hartree–Fock's levels is off by 0.30 Å² (2.0%), but that is too few to judge."], "members": [{"member": "Hf(OEt)", "BEB on Hartree–Fock's levels": 13.3, "BEB on G₀W₀'s levels": 14.5}, {"member": "HfCl(OEt)", "BEB on Hartree–Fock's levels": 14.5, "BEB on G₀W₀'s levels": 16.4}, {"member": "HfCl2(OEt)", "BEB on Hartree–Fock's levels": 16.7, "BEB on G₀W₀'s levels": 18.9}, {"member": "HfCl3(OEt)", "BEB on Hartree–Fock's levels": 19.0, "BEB on G₀W₀'s levels": 21.3}], "agreement": {"BEB on G₀W₀'s levels against BEB on Hartree–Fock's levels": {"on_each_member's_sign": {"agree": 4, "disagree": 0}, "on_each_pair's_order": {"agree": 6, "disagree": 0}, "mean_difference": 1.9, "mean_absolute_difference_as_percent_of_the_mean_size": 12.0, "mean_absolute_difference_in_changes_between_members_as_percent_of_their_mean_size": 18.7}}}, {"quantity": "the mean static electronic polarisability, in Å³", "methods_and_checks": ["ωB97M-V without its VV10 term, in PySCF, with all electrons in x2c-TZVPPall and diffuse functions. The polarisability is the electronic part alone, from the dipole in small static fields. The check that follows covers only the members that are marked as within it. On 16 measured polarisabilities (of hydrides, halides, three metallocenes and OsO4), ωB97M-V is off by a mean of 0.31 Å³ (3.6%), which passes the limit of 6% that was set beforehand, as do its trends."], "members": [{"member": "Hf(OEt)", "ωB97M-V": 18.1}, {"member": "HfCl(OEt)", "ωB97M-V": 16.2}, {"member": "HfCl2(OEt)", "ωB97M-V": 15.4}, {"member": "HfCl3(OEt)", "ωB97M-V": 16.4}]}]}